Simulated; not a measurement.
{"formula": "NaTl4Np3Te8", "space_group": "R-3m", "property": "a calculation that gave no result", "of": {"calculation": "relaxation and ground state"}, "method": {"name": "r²SCAN+rVV10", "program": "dft"}, "structure": {"left_out_as_possibly_compressed": true, "relaxed_in": null, "starting_structure": "a calculated one from the Alexandria database"}, "notes_on_the_results": {"notes": ["It was stopped before it finished."]}, "run_times": {"relaxation_and_ground_state": ["The learned potential PET-OMat, first guess at the structure, which DFT may not use (16 atoms): 13 s on 4 vCPUs (Intel Xeon).", "r²SCAN+rVV10 single point (16 atoms, 16 k-points, spin-polarised): 2.5 min on 4 vCPUs (AMD EPYC).", "r²SCAN+rVV10 single point, 5 runs (spin-polarised, light settings): from 1.9 min (16 atoms, 4×4×4 k-mesh) to 9.1 min (32 atoms, 32 k-points) on 16 vCPUs (Intel Xeon), summing to 24 min.", "r²SCAN+rVV10 single point (64 atoms, 16 k-points, spin-polarised, light settings): 58 min on 32 vCPUs (Intel Xeon).", "r²SCAN+rVV10 relaxation, 3 runs (16 atoms, spin-polarised): from 5.4 min (108 k-points, 6 steps) to 13 min (432 k-points, 4 steps) on 16 vCPUs (Intel Xeon), summing to 27 min.", "r²SCAN+rVV10 relaxation (32 atoms, 48 k-points, spin-polarised, 7 steps): 3.1 h on 32 vCPUs (Intel Xeon).", "r²SCAN+rVV10 single point, with its SCF unconverged (64 atoms, 16 k-points, spin-polarised, light settings): 12 min on 16 vCPUs (Intel Xeon).", "r²SCAN+rVV10 relaxation, with its SCF unconverged (32 atoms, 48 k-points, spin-polarised): 30 min on 16 vCPUs (Intel Xeon).", "r²SCAN+rVV10 relaxation, with its SCF unconverged, 2 runs (32 atoms, 256 k-points, spin-polarised): 1.8 to 3.5 h each on 32 vCPUs (Intel Xeon).", "r²SCAN+rVV10 relaxation, out of memory (32 atoms, 256 k-points, spin-polarised): 12 s on 32 vCPUs (Intel Xeon).", "Together these used 324 vCPU-hours."]}}